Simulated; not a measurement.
{"formula": "SrC2", "space_group": "C2/m", "property": "refractive index and optical absorption", "method": {"name": "r²SCAN by independent particles, moved to HSE06's gap, without excitons, local fields, phonons or spin–orbit coupling", "program": "dft", "known_error": "In our tests on 54 crystals with direct gaps over 1.2 eV, it missed the refractive index measured below the gap by 3% on average, while Abbe numbers were about a quarter too high, and absorption near the edge was often only half the measured."}, "notes": ["Local fields, which are strong in a molecule or a molecular ion, would lower the index most along its bonds, and can halve the birefringence.", "The onsets share the error of HSE06's gap. In our tests on 150 semiconductors to which it gave 1 to 4 eV, HSE06 missed the measured gap by 0.3 eV on average, and was up to about 1 eV too narrow in ionic ones.", "Coordinates of k are in the reciprocal axes of the conventional cell.", "The remaining notes are on the crystal's structure and ground state.", "The gap in r²SCAN is typically 20 to 30% too narrow, by our tests."], "values": {"refractive_index_at_long_wavelengths": 1.85, "electronic_permittivity": 3.43, "refractive_index_at_589_nm": 1.9, "refractive_index_at_589_nm_by_polarisation": {"along b": 1.79, "along c": 1.94, "perpendicular to the bc plane": 1.96}, "birefringence_at_long_wavelengths": 0.147, "birefringence_at_589_nm": 0.167, "abbe_number": 26, "onset_of_direct_absorption_at_1_per_μm_eV": 4.22, "onset_above_band_gap_eV": 0.5, "onset_of_direct_absorption_at_10_per_μm_eV": 4.76, "direct_absorption_at_589_nm_per_μm": 0, "efficiency_of_an_ideal_solar_cell_0.5_μm_thick_by_direct_absorption_percent": 0.0}, "structure": {"cell": {"a": 7.624, "b": 4.094, "c": 7.809, "beta": 107.7}, "sites": [["Sr", "4i", 0.2058, 0, 0.2474], ["C", "4i", 0.0757, 0, 0.5606], ["C", "4i", 0.4567, 0, 0.0564]], "relaxed_in": "r²SCAN", "starting_structure": "a calculated one from the Alexandria database"}, "ground_state": {"method": "r²SCAN", "program": "dft", "energy_above_hull_meV_per_atom": 8, "magnetic_order": "none"}, "notes_on_the_results": {"notes": ["Every transition is moved up by 0.97 eV, which makes the least direct gap 3.99 eV, as in HSE06. The band gap in HSE06 is 3.72 eV, and without phonons nothing is absorbed between the two.", "The transition across r²SCAN's least direct gap, at the zone-boundary point k = (0.5, 0.5, −0.5), is forbidden or nearly so: its Kane energy 2|p|²/m is under 0.01 eV. The first transition at that point whose mean Kane energy is 1 eV or more lies 0.57 eV higher.", "The polarisations' onsets lie close together: their spread, from where one reaches 1 per μm to where all do, is 0.07 eV.", "Up to 11 eV, the mean ε₂, smoothed by 0.1 eV, has peaks of 4.4 at 7.7 eV and 3.8 at 10.4 eV."]}, "run_times": {"this_property": ["HSE06 single point with band energies (6 atoms, 100 k-points, bands at 4 k-points): 10 s on 16 vCPUs (AMD EPYC).", "r²SCAN single point with independent-particle optics (6 atoms, 147 k-points, 52 bands, k·p interpolation between the k-points): 16 s on 4 vCPUs (AMD EPYC).", "r²SCAN single point with independent-particle optics (6 atoms, 147 k-points, 1 k-point for the optics, 22 empty bands): 5 s on 4 vCPUs (AMD EPYC).", "Together these used 4.1 vCPU-minutes."]}}